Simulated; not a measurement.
{"formula": "LaMgOsO6", "space_group": "P312", "property": "band gap", "method": {"name": "HSE06, without phonons or spin–orbit coupling", "program": "dft", "known_error": "In our one test on a magnet of a 4d or 5d metal HSE06's gap was about 2 eV wider than the measured one, and in 44 magnetic insulators of 3d metals it missed by 0.7 eV on average."}, "notes": ["HSE06's band edges were sought on its k-mesh, at points where the ground state's bands lie at or near their edges, and where its own levels pointed to a narrower gap. So a place that symmetry doesn't fix is usually taken from those bands, and is only rough.", "HSE06 with spin–orbit coupling isn't set up here for magnets.", "Spin–orbit coupling, which is left out, may change this gap.", "An atomic sphere holds only a third to three quarters of a 4d or 5d ion's spin.", "Coordinates of k are in the reciprocal axes of the conventional cell.", "The remaining notes are on the crystal's structure and ground state.", "Without a U, r²SCAN can turn an insulating oxide or halide with moments into a metal.", "The magnetic orders were compared without spin–orbit coupling, which is strong on Os, and can change which is lowest.", "r²SCAN can give a metal moments that are too large, or that the real one lacks, and can choose the wrong order."], "caution": "Some of these results are doubtful; see the notes after them.", "values": {"band_gap_eV": 0.74, "gap_type": "direct", "valence_top_at": "near k = (0.33, 0.33, 0.43)", "conduction_bottom_at": "near k = (0.33, 0.33, 0.43)", "least_direct_gap_eV": 0.74, "band_gap_with_spin_orbit_eV": null, "sizes_of_the_largest_moments_within_atomic_spheres_μB": {"Os": 0.44}}, "structure": {"cell": {"a": 5.2, "c": 5.127}, "sites": [["La", "1a", 0, 0, 0], ["Mg", "1d", "1/3", "2/3", 0.5], ["Os", "1f", "2/3", "1/3", 0.5], ["O", "6l", 0.3811, 0.0253, 0.7082]], "relaxed_in": "r²SCAN", "starting_structure": "a calculated one from the Alexandria database"}, "ground_state": {"method": "r²SCAN", "program": "dft", "energy_above_hull_meV_per_atom": 33, "band_gap_eV": 0.0, "band_gap_with_spin_orbit_eV": 0.0, "magnetic_order": "ferromagnetic"}, "notes_on_the_results": {"notes": ["Both edges belong to the majority spin.", "The conduction bands are as low at M, to within 0.01 eV.", "HSE06 can hold up moments and open a false gap in a compound of a 4d or 5d metal that is really a metal, as many ruthenates and molybdates are.", "The structure was relaxed as a metal's, since r²SCAN leaves it no gap.", "The remaining notes are on the crystal's structure and ground state.", "The Os ions lie on a symmetry axis and, by a rough count from the net moment, may have their d level partly filled. Uniform strains that split it led to no clearly lower state, but no run started from a Jahn–Teller distortion that alternates from ion to ion. So r²SCAN could have missed a gap that needs such a distortion, or an order of the orbitals or charges."]}, "run_times": {"this_property": ["HSE06 single point with band energies, 6 runs (9 atoms, 150 k-points, spin-polarised): from 36 s to 1.9 min (both of those: bands at 11 k-points) on 16 vCPUs, summing to 6.7 min.", "PBEsol+U single point, 4 runs (9 atoms, 3×3×3 k-mesh, spin-polarised): 9 to 22 s each on 4 vCPUs (Intel Xeon), summing to 53 s.", "PBEsol+U search for the lowest filling of the orbitals (9 atoms, 3×3×3 k-mesh, spin-polarised, light settings): 46 s on 4 vCPUs (Intel Xeon).", "PBEsol+U single point, 2 runs (9 atoms, 3×3×3 k-mesh, spin-polarised): 8 to 9 s each on 4 vCPUs (Intel Xeon).", "Together these used 1.9 vCPU-hours."]}}